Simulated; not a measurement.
{"material": "amorphous Hf₀.₉Ti₀.₁O₂ on monolayer MoS₂", "family": "amorphous insulators on monolayer channels", "design": {"channel": "MoS2", "host": "Hf", "guest": "Ti", "share": 0.1, "nitrogen": 0}, "what": "one periodic stack of amorphous Hf₀.₉Ti₀.₁O₂ and monolayer MoS₂, with two interfaces", "formula": "Hf33Mo12Ti4H8O78S24", "method": "A stack is periodic, with one perfect trigonal prismatic sheet of 12 formula units between the two faces of a film of the insulator. The film was melted and quenched alone by the learned potential PET-MAD, with every mass set to 25 u, and four hydrogens on each face, which extra anions balance (two H₂O in an oxide). Restraints kept it within 21 Å, the anions apart, and each hydrogen on an anion near its face. That potential, with D3's dispersion, laid the sheet on the film and set the stack's height. Then r²SCAN+rVV10 relaxed its atoms for up to about eight steps at Γ, and r²SCAN at one other k-point lined up the sheet and the film's middle by the potentials at their atoms. The insulator's edges are medians over 6 cells of the glass alone, which PET-MAD quenched and r²SCAN relaxed. They are from PBE0 with 1/ε∞ of exact exchange, in one snapshot of PET-MAD's zero-point and 300 K vibrations. The sheet is cut from the 2H crystal, as r²SCAN+rVV10 relaxes that. Its edges are the free sheet's in HSE06, each moved as spin–orbit coupling moves r²SCAN's. The code is our DFT code, but for the crystal, the spin–orbit shifts and the glass's ε∞, which are VASP's.", "check_against_measurements": {"summary": "This method failed its check, against 20 barriers for holes by photoemission on MoS₂ and WS₂ of one or more layers. A change of insulator was 1.31 eV off (root mean square), where 0.5 was allowed and predicting no change gives 1.28. The values were 1.0 eV off, and the worst, one each of TiO₂ and ZnO, 2.5 eV. Three changes of channel on silica were 0.95 eV off, against 0.57. Six conduction edges by internal photoemission were from 0.4 eV too low to 1.4 eV too high. These figures are from before hydrogen was tethered to the anions in the melt. The channel's gap, which the barrier for electrons subtracts, is unchecked, as are the density, the permittivity and the bonds.", "properties": {}}, "caveats": ["The barriers rest on the dipoles of the film's faces, which the potential and the assumed amount of hydrogen set, and the standard errors leave that out. The potential feels no long-range field, and nothing keeps a film unpolarised. So a stack's barriers are for the film's middle, between faces whose own can differ by 2 eV. An insulator that is grown on a sheet may meet it quite differently, and its screening of the sheet's gap isn't included.", "A stack has a gap if r²SCAN gives it over 0.3 eV at its one k-point. The others are averaged in, and the mean is unsound if they are the majority.", "By our own rule, a cell is partly crystallised if its cations' strongest Bragg peak is over half a perfect crystal's. Glassy ones have 0.15 to 0.4 of it, and some lie between.", "The hybrid's gaps of these glasses can miss those of real films by about 2 eV either way. Silica's is 9.9 eV against a measured 8.9 (Afanas'ev and Stesmans, 2000).", "The quick quench leaves defects in some films, such as molecules of water, or silicon with under four anions."], "against_photoemission": "This very pair wasn't compared. In the check's HfO₂ on multilayer MoS₂, the barrier for holes is 0.19 eV above the median of 2 series of measurements (whose values span 0.2 eV). This design may miss by another amount.", "this_stack": {"electron_barrier_ev": 2.314, "hole_barrier_ev": 1.419, "r2scan_gap_at_one_k_point_ev": 2.053}, "mean_of_all_stacks": {"electron_barrier_ev": 1.972, "hole_barrier_ev": 1.765, "percent_with_a_gap": 100.0}, "partly_crystallised": false, "strongest_bragg_peak_of_the_cations": 0.248, "closest_pair_across_without_hydrogen": {"atoms": "S–O", "angstrom": 2.9}, "hydrogens_on_no_anion": 0, "oxygens_with_two_or_more_hydrogens": 1, "quench_ps": 14.1, "structure_from_learned_potential": {"lattice_angstrom": [[11.0, 0.0, 0.0], [-5.5, 9.526, 0.0], [0.0, 0.0, 22.6]], "sites_fractional": [["Mo", 0.1564, 0.6721, 0.0677], ["S", 0.825, 0.3378, 0.9996], ["S", 0.8225, 0.3382, 0.1366], ["Mo", 0.3226, 0.0053, 0.0673], ["S", 0.9898, 0.6722, 0.9997], ["S", 0.988, 0.6716, 0.1361], ["Mo", 0.1555, 0.1728, 0.0661], ["S", 0.8231, 0.8385, 0.9976], ["S", 0.8183, 0.8359, 0.1348], ["Mo", 0.3219, 0.5049, 0.0662], ["S", 0.9887, 0.1724, 0.998], ["S", 0.9891, 0.1701, 0.1359], ["Mo", 0.4878, 0.8377, 0.0658], ["S", 0.1546, 0.5051, 0.9985], ["S", 0.1569, 0.5057, 0.1364], ["Mo", 0.4886, 0.3377, 0.0662], ["S", 0.1553, 0.0048, 0.9985], ["S", 0.157, 0.0101, 0.1353], ["Mo", 0.6547, 0.6713, 0.0656], ["S", 0.3221, 0.3384, 0.9972], ["S", 0.3219, 0.3383, 0.1345], ["Mo", 0.8215, 0.0039, 0.0666], ["S", 0.4879, 0.6715, 0.997], ["S", 0.4885, 0.6716, 0.1344], ["Mo", 0.656, 0.1713, 0.0675], ["S", 0.3206, 0.838, 0.9981], ["S", 0.3234, 0.8395, 0.1359], ["Mo", 0.8226, 0.504, 0.0673], ["S", 0.4891, 0.1704, 0.9982], ["S", 0.4893, 0.1728, 0.136], ["Mo", 0.9883, 0.839, 0.0678], ["S", 0.6565, 0.5048, 0.9979], ["S", 0.6554, 0.5049, 0.1344], ["Mo", 0.9898, 0.338, 0.0681], ["S", 0.6556, 0.0053, 0.9978], ["S", 0.6533, 0.0025, 0.1348], ["Hf", 0.9221, 0.0501, 0.6712], ["Hf", 0.1637, 0.3476, 0.3404], ["O", 0.1404, 0.5211, 0.4152], ["O", 0.9266, 0.9723, 0.4602], ["O", 0.9056, 0.3673, 0.4969], ["O", 0.9525, 0.9286, 0.2485], ["O", 0.8809, 0.0364, 0.5825], ["O", 0.1602, 0.8413, 0.6366], ["O", 0.9806, 0.6074, 0.2884], ["Ti", 0.8329, 0.6588, 0.6609], ["O", 0.9117, 0.5388, 0.6481], ["O", 0.8629, 0.3074, 0.6094], ["O", 0.6987, 0.3537, 0.8857], ["Hf", 0.6004, 0.6011, 0.7712], ["O", 0.7178, 0.0368, 0.478], ["Hf", 0.3499, 0.6962, 0.4027], ["O", 0.0646, 0.6003, 0.5511], ["O", 0.0967, 0.5323, 0.7139], ["O", 0.4235, 0.4747, 0.5803], ["O", 0.9635, 0.707, 0.3946], ["Hf", 0.8461, 0.8472, 0.5492], ["O", 0.825, 0.6525, 0.5737], ["Hf", 0.3905, 0.9847, 0.783], ["O", 0.1181, 0.9654, 0.3529], ["O", 0.784, 0.1337, 0.2467], ["O", 0.1919, 0.2882, 0.4209], ["O", 0.6534, 0.5604, 0.6835], ["O", 0.7413, 0.4889, 0.485], ["O", 0.215, 0.3685, 0.7889], ["O", 0.591, 0.47, 0.3567], ["Hf", 0.1439, 0.6412, 0.6354], ["O", 0.4547, 0.84, 0.7959], ["O", 0.0713, 0.2583, 0.6734], ["O", 0.8685, 0.4186, 0.7809], ["Hf", 0.7354, 0.9037, 0.4185], ["O", 0.6352, 0.398, 0.5888], ["O", 0.4687, 0.5878, 0.8325], ["O", 0.7195, 0.5445, 0.8192], ["O", 0.8968, 0.8519, 0.6495], ["O", 0.9915, 0.3678, 0.3228], ["O", 0.3754, 0.947, 0.5465], ["O", 0.046, 0.8789, 0.5297], ["O", 0.6054, 0.8799, 0.66], ["O", 0.1743, 0.606, 0.8359], ["O", 0.6431, 0.0831, 0.5715], ["Ti", 0.6593, 0.3417, 0.7923], ["Hf", 0.8266, 0.9985, 0.2838], ["O", 0.5532, 0.1897, 0.4779], ["O", 0.712, 0.8094, 0.7631], ["Ti", 0.5356, 0.0279, 0.4948], ["O", 0.6649, 0.3259, 0.2631], ["O", 0.3551, 0.7676, 0.6309], ["O", 0.029, 0.1445, 0.3107], ["O", 0.52, 0.3678, 0.7601], ["Hf", 0.6086, 0.5464, 0.5323], ["Hf", 0.6221, 0.3541, 0.4213], ["O", 0.4163, 0.1256, 0.6299], ["Hf", 0.155, 0.068, 0.2752], ["O", 0.4762, 0.4059, 0.4698], ["Ti", 0.3108, 0.2425, 0.4543], ["Hf", 0.5833, 0.6369, 0.3197], ["Hf", 0.456, 0.654, 0.6289], ["O", 0.3536, 0.0859, 0.2879], ["O", 0.5485, 0.16, 0.8183], ["O", 0.2663, 0.198, 0.5378], ["O", 0.0226, 0.0361, 0.7437], ["Hf", 0.3595, 0.0095, 0.3736], ["O", 0.3978, 0.2257, 0.3865], ["Hf", 0.2328, 0.01, 0.5714], ["O", 0.8029, 0.3946, 0.3806], ["O", 0.5715, 0.1673, 0.3571], ["Hf", 0.2224, 0.311, 0.6004], ["Hf", 0.6295, 0.9257, 0.7437], ["Hf", 0.4872, 0.981, 0.6266], ["O", 0.6349, 0.7217, 0.5834], ["Hf", 0.1027, 0.9123, 0.7093], ["Hf", 0.9482, 0.766, 0.3023], ["O", 0.2252, 0.5127, 0.604], ["O", 0.3357, 0.6417, 0.4882], ["O", 0.2796, 0.2814, 0.2861], ["O", 0.5044, 0.0209, 0.7141], ["O", 0.7612, 0.0529, 0.3581], ["O", 0.1942, 0.8207, 0.7603], ["O", 0.1282, 0.8642, 0.2477], ["O", 0.6242, 0.8105, 0.2642], ["Hf", 0.997, 0.5437, 0.3655], ["Hf", 0.8533, 0.1832, 0.5384], ["O", 0.2765, 0.0824, 0.7531], ["Hf", 0.5315, 0.3235, 0.6648], ["O", 0.4573, 0.9204, 0.4276], ["O", 0.3461, 0.5477, 0.3368], ["O", 0.7983, 0.8228, 0.3472], ["Hf", 0.3103, 0.577, 0.7911], ["Hf", 0.8903, 0.342, 0.6993], ["O", 0.2536, 0.792, 0.3606], ["O", 0.9649, 0.6905, 0.8582], ["Hf", 0.7591, 0.2411, 0.3116], ["O", 0.9404, 0.7154, 0.7311], ["O", 0.1407, 0.0776, 0.6384], ["Hf", 0.0341, 0.6235, 0.7907], ["O", 0.8093, 0.1216, 0.7198], ["O", 0.7162, 0.7354, 0.4811], ["O", 0.7541, 0.6389, 0.2681], ["O", 0.4374, 0.612, 0.7158], ["O", 0.0786, 0.2926, 0.5368], ["Hf", 0.0453, 0.8919, 0.4372], ["O", 0.5518, 0.7415, 0.39], ["O", 0.4995, 0.4848, 0.2511], ["Hf", 0.4872, 0.301, 0.2973], ["Hf", 0.2098, 0.2271, 0.7379], ["O", 0.2529, 0.0239, 0.453], ["Hf", 0.8421, 0.4663, 0.5579], ["Hf", 0.1398, 0.4913, 0.507], ["O", 0.347, 0.3289, 0.6737], ["O", 0.6842, 0.3009, 0.7068], ["H", 0.5685, 0.8021, 0.2299], ["H", 0.7381, 0.5479, 0.2552], ["H", 0.4005, 0.4479, 0.2442], ["H", 0.1978, 0.8389, 0.2578], ["H", 0.8107, 0.6078, 0.8403], ["H", 0.9909, 0.6929, 0.8991], ["H", 0.6337, 0.2651, 0.904], ["H", 0.6942, 0.4266, 0.9081]]}, "structure_after_r2scan": {"lattice_angstrom": [[11.0, 0.0, 0.0], [-5.5, 9.526, 0.0], [0.0, 0.0, 22.6]], "sites_fractional": [["Mo", 0.1386, 0.7415, 0.0674], ["S", 0.8065, 0.4076, 0.9981], ["S", 0.806, 0.4088, 0.1366], ["Mo", 0.3047, 0.0739, 0.0686], ["S", 0.9719, 0.7429, 0.9991], ["S", 0.9693, 0.7385, 0.1361], ["Mo", 0.139, 0.2424, 0.068], ["S", 0.8072, 0.9101, 0.9981], ["S", 0.8026, 0.9089, 0.1361], ["Mo", 0.3046, 0.5752, 0.0665], ["S", 0.9735, 0.2427, 0.9982], ["S", 0.9716, 0.2422, 0.1367], ["Mo", 0.4725, 0.9095, 0.0655], ["S", 0.1378, 0.5753, 0.9977], ["S", 0.1391, 0.5753, 0.1366], ["Mo", 0.4716, 0.4093, 0.0673], ["S", 0.1382, 0.0746, 0.9998], ["S", 0.1397, 0.0758, 0.1383], ["Mo", 0.6389, 0.7422, 0.0659], ["S", 0.3042, 0.4077, 0.9979], ["S", 0.3056, 0.4106, 0.1363], ["Mo", 0.8051, 0.0762, 0.0669], ["S", 0.4716, 0.7414, 0.9968], ["S", 0.4721, 0.743, 0.1347], ["Mo", 0.6392, 0.242, 0.0677], ["S", 0.304, 0.9091, 0.9976], ["S", 0.3076, 0.907, 0.136], ["Mo", 0.8045, 0.5739, 0.0664], ["S", 0.4693, 0.2395, 0.0], ["S", 0.4725, 0.2431, 0.1372], ["Mo", 0.9712, 0.9085, 0.0687], ["S", 0.6377, 0.5739, 0.997], ["S", 0.6396, 0.5766, 0.1351], ["Mo", 0.9727, 0.409, 0.0673], ["S", 0.6398, 0.0774, 0.9971], ["S", 0.6373, 0.0742, 0.1358], ["Hf", 0.9329, 0.0268, 0.673], ["Hf", 0.1662, 0.3277, 0.3403], ["O", 0.1443, 0.498, 0.4144], ["O", 0.9337, 0.9533, 0.4604], ["O", 0.9091, 0.3406, 0.4962], ["O", 0.9524, 0.907, 0.2487], ["O", 0.8896, 0.0161, 0.5843], ["O", 0.1732, 0.821, 0.6368], ["O", 0.989, 0.5917, 0.2867], ["Ti", 0.8444, 0.6382, 0.6598], ["O", 0.9183, 0.5154, 0.6467], ["O", 0.8695, 0.2843, 0.6094], ["O", 0.6164, 0.3427, 0.8814], ["Hf", 0.617, 0.5864, 0.7684], ["O", 0.7215, 0.0107, 0.4795], ["Hf", 0.3544, 0.6747, 0.4031], ["O", 0.0701, 0.5763, 0.5499], ["O", 0.1009, 0.5104, 0.713], ["O", 0.4311, 0.4535, 0.5804], ["O", 0.9665, 0.6846, 0.3937], ["Hf", 0.8537, 0.827, 0.5499], ["O", 0.8321, 0.6307, 0.5732], ["Hf", 0.4027, 0.9654, 0.7855], ["O", 0.1175, 0.9438, 0.3533], ["O", 0.7843, 0.1098, 0.2469], ["O", 0.198, 0.2703, 0.4211], ["O", 0.6632, 0.5419, 0.6812], ["O", 0.7474, 0.4656, 0.4848], ["O", 0.234, 0.3492, 0.7908], ["O", 0.5937, 0.4471, 0.3574], ["Hf", 0.1509, 0.6175, 0.634], ["O", 0.4665, 0.8195, 0.7971], ["O", 0.0825, 0.2354, 0.6746], ["O", 0.8753, 0.3925, 0.7827], ["Hf", 0.7409, 0.8816, 0.4189], ["O", 0.6421, 0.3757, 0.5883], ["O", 0.491, 0.5704, 0.8332], ["O", 0.745, 0.5359, 0.812], ["O", 0.9063, 0.8303, 0.6487], ["O", 0.9966, 0.3498, 0.3208], ["O", 0.3813, 0.925, 0.5463], ["O", 0.0524, 0.8573, 0.5299], ["O", 0.6094, 0.8574, 0.6602], ["O", 0.1857, 0.5814, 0.8349], ["O", 0.6486, 0.0609, 0.572], ["Ti", 0.6694, 0.322, 0.7925], ["Hf", 0.8262, 0.9753, 0.2843], ["O", 0.5573, 0.1672, 0.478], ["O", 0.726, 0.7947, 0.7592], ["Ti", 0.5412, 0.0058, 0.4949], ["O", 0.668, 0.3044, 0.2636], ["O", 0.3616, 0.7433, 0.6293], ["O", 0.0294, 0.1243, 0.311], ["O", 0.5314, 0.3504, 0.7589], ["Hf", 0.6158, 0.5248, 0.5325], ["Hf", 0.6285, 0.3321, 0.4208], ["O", 0.4239, 0.1044, 0.6297], ["Hf", 0.1556, 0.0494, 0.276], ["O", 0.4831, 0.3843, 0.47], ["Ti", 0.3162, 0.2228, 0.4545], ["Hf", 0.5859, 0.6138, 0.3209], ["Hf", 0.4644, 0.6327, 0.6289], ["O", 0.3554, 0.066, 0.2891], ["O", 0.5729, 0.1396, 0.8176], ["O", 0.2733, 0.1769, 0.5378], ["O", 0.0364, 0.0136, 0.7442], ["Hf", 0.3627, 0.9887, 0.3743], ["O", 0.4007, 0.2034, 0.3867], ["Hf", 0.2397, 0.9888, 0.571], ["O", 0.8097, 0.377, 0.3794], ["O", 0.5759, 0.1476, 0.3578], ["Hf", 0.2293, 0.2895, 0.6009], ["Hf", 0.6387, 0.909, 0.7433], ["Hf", 0.4915, 0.957, 0.6266], ["O", 0.6415, 0.702, 0.5821], ["Hf", 0.1177, 0.8919, 0.7102], ["Hf", 0.9523, 0.7468, 0.3018], ["O", 0.2304, 0.4889, 0.6039], ["O", 0.3391, 0.6187, 0.4883], ["O", 0.2811, 0.2621, 0.2866], ["O", 0.5083, 0.9972, 0.7142], ["O", 0.7629, 0.0311, 0.359], ["O", 0.2055, 0.8018, 0.7638], ["O", 0.1336, 0.852, 0.2459], ["O", 0.6241, 0.7867, 0.2655], ["Hf", 0.0048, 0.5265, 0.3635], ["Hf", 0.8586, 0.1586, 0.5392], ["O", 0.2931, 0.0649, 0.7536], ["Hf", 0.5392, 0.3016, 0.6643], ["O", 0.4626, 0.9001, 0.4271], ["O", 0.3502, 0.528, 0.3368], ["O", 0.802, 0.8017, 0.3476], ["Hf", 0.3293, 0.5577, 0.7937], ["Hf", 0.8959, 0.3201, 0.6992], ["O", 0.2547, 0.7695, 0.362], ["O", 0.9792, 0.6655, 0.86], ["Hf", 0.7631, 0.22, 0.312], ["O", 0.9559, 0.6945, 0.7293], ["O", 0.1499, 0.0553, 0.6386], ["Hf", 0.0453, 0.6001, 0.7911], ["O", 0.8185, 0.1015, 0.7193], ["O", 0.7283, 0.7142, 0.4808], ["O", 0.7567, 0.6148, 0.2695], ["O", 0.4462, 0.5903, 0.7163], ["O", 0.0848, 0.2693, 0.537], ["Hf", 0.0484, 0.869, 0.4375], ["O", 0.556, 0.718, 0.3921], ["O", 0.501, 0.4626, 0.2521], ["Hf", 0.49, 0.2797, 0.2971], ["Hf", 0.2227, 0.2071, 0.7385], ["O", 0.2563, 0.0014, 0.4529], ["Hf", 0.8479, 0.4427, 0.5568], ["Hf", 0.1434, 0.4657, 0.5058], ["O", 0.356, 0.3074, 0.6732], ["O", 0.6922, 0.281, 0.7062], ["H", 0.565, 0.7788, 0.2324], ["H", 0.7418, 0.5229, 0.2582], ["H", 0.4015, 0.4264, 0.2461], ["H", 0.207, 0.8312, 0.2548], ["H", 0.8294, 0.5955, 0.8373], ["H", 0.9971, 0.6791, 0.9018], ["H", 0.5554, 0.2639, 0.9061], ["H", 0.6136, 0.425, 0.8947]]}, "definitions": "The barrier for holes is the channel's valence edge less the insulator's, and that for electrons is the insulator's conduction edge less the channel's. By our own rule, the glass's valence edge passes over one filled level for every 20 anions, which in oxides usually puts it 0.2 to 0.7 eV under the highest, and with nitrogen can put it further. Its conduction edge passes over up to as many empty levels that are spread over fewer than ten atoms.", "run_times": ["r²SCAN and HSE06 on the channel in our DFT code, 2 runs (3 to 12 atoms): 8 to 30 s each on 16 vCPUs (AMD EPYC, Intel Xeon).", "melt, quench and vibrations of the glass with PET-MAD, 6 runs (99 atoms): 1,401 to 1,451 s each on 4 vCPUs (AMD EPYC).", "r²SCAN relaxation of the glass in our DFT code, 6 runs (99 atoms): 182 to 562 s each on 16 vCPUs (AMD EPYC).", "levels of the glass in our DFT code, once with HSE06 and twice with dielectric-dependent PBE0, 6 runs (99 atoms): 435 to 839 s each on 16 vCPUs (AMD EPYC, Intel Xeon).", "melt and quench of the film with PET-MAD, 16 runs (123 atoms): 1,902 to 2,553 s each on 4 vCPUs (AMD EPYC).", "relaxation of the sheet on the film with PET-MAD and D3, 16 runs (159 atoms): 427 to 635 s each on 4 vCPUs (AMD EPYC).", "r²SCAN+rVV10 relaxation of the stack in our DFT code, 16 runs (159 atoms): 98 to 175 s each on 16 vCPUs (AMD EPYC, Intel Xeon)."]}